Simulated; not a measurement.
{"formula": "Ba2ScV3O11", "space_group": "P2_1/c", "property": "refractive index and optical absorption", "method": {"name": "r²SCAN by independent particles, moved to HSE06's gap, without excitons, local fields, phonons or spin–orbit coupling", "program": "dft", "known_error": "In our tests on 54 crystals with direct gaps over 1.2 eV, it missed the refractive index measured below the gap by 3% on average, while Abbe numbers were about a quarter too high, and absorption near the edge was often only half the measured."}, "notes": ["The onsets share the error of HSE06's gap. In our tests on 35 oxides of early transition metals to which it gave over 4 eV, HSE06's gap was always wider than the measured one, mostly an edge of absorption, by 1.0 eV on average.", "Coordinates of k are in the reciprocal axes of the conventional cell.", "The remaining notes are on the crystal's structure and ground state.", "In our tests on thirteen oxides of pentavalent V, the gap in r²SCAN was from 13% narrower than the measured one to 30% wider, and more often wider."], "caution": "The crystal's structure or ground state is in some doubt; see the notes after the results.", "values": {"refractive_index_at_long_wavelengths": 1.97, "electronic_permittivity": 3.89, "refractive_index_at_589_nm": 2.02, "refractive_index_at_589_nm_by_polarisation": {"along b": 2.0, "along c": 2.01, "perpendicular to the bc plane": 2.05}, "birefringence_at_long_wavelengths": 0.051, "birefringence_at_589_nm": 0.054, "abbe_number": 28, "onset_of_direct_absorption_at_1_per_μm_eV": 4.87, "onset_above_band_gap_eV": 0.06, "onset_of_direct_absorption_at_10_per_μm_eV": 5.19, "direct_absorption_at_589_nm_per_μm": 0, "efficiency_of_an_ideal_solar_cell_0.5_μm_thick_by_direct_absorption_percent": 0.0}, "structure": {"cell": {"a": 12.024, "b": 7.664, "c": 11.356, "beta": 103.1}, "sites": [["Ba", "4e", 0.0559, 0.2435, 0.3897], ["Ba", "4e", 0.2745, 0.7322, 0.9431], ["Sc", "4e", 0.4977, 0.541, 0.7635], ["V", "4e", 0.1868, 0.0134, 0.1699], ["V", "4e", 0.1936, 0.0257, 0.6725], ["V", "4e", 0.4061, 0.2504, 0.9552], ["O", "4e", 0.1119, 0.5656, 0.7652], ["O", "4e", 0.1197, 0.5599, 0.0429], ["O", "4e", 0.123, 0.559, 0.5335], ["O", "4e", 0.1346, 0.5495, 0.2812], ["O", "4e", 0.1674, 0.2551, 0.6624], ["O", "4e", 0.2842, 0.138, 0.4303], ["O", "4e", 0.3237, 0.565, 0.7073], ["O", "4e", 0.3338, 0.5348, 0.1966], ["O", "4e", 0.3796, 0.0426, 0.9732], ["O", "4e", 0.4722, 0.2274, 0.3293], ["O", "4e", 0.5015, 0.1694, 0.5864]], "relaxed_in": "r²SCAN", "starting_structure": "a calculated one from the Materials Project"}, "ground_state": {"method": "r²SCAN", "program": "dft", "energy_above_hull_meV_per_atom": 12, "magnetic_order": "none"}, "notes_on_the_results": {"notes": ["Every transition is moved up by 1.23 eV, which makes the least direct gap 4.83 eV, as in HSE06. That is also its band gap, to within 0.02 eV.", "The transition across r²SCAN's least direct gap, at a point near k = (0.5, 0.46, −0.01), is weak: its Kane energy 2|p|²/m is 0.01 eV, as a mean over polarisations. Several states lie at each end, and the Kane energy is summed over those at one end. The first transition at that point whose mean Kane energy is 1 eV or more lies 0.41 eV higher.", "Some polarisation reaches 1 per μm at 4.85 eV, and at 5.13 eV all of them do, a spread of 0.28 eV. The first polarisation lies along b and the last at 7° from a, 90° apart. In between, the strongest absorption falls back to 0.92 per μm, at 5.07 eV.", "Up to 12 eV, the mean ε₂, smoothed by 0.1 eV, has peaks of 4.9 at 6.0 eV and 5.2 at 8.7 eV.", "The remaining notes are on the crystal's structure and ground state.", "The crystal's relaxation moved far from the starting structure."]}, "run_times": {"this_property": ["HSE06 single point with band energies (68 atoms, 9 k-points, bands at 9 k-points): 2.9 min on 32 vCPUs (Intel Xeon).", "r²SCAN single point with independent-particle optics (68 atoms, 18 k-points, 604 bands, k·p interpolation between the k-points): 90 s on 16 vCPUs (AMD EPYC).", "r²SCAN single point with independent-particle optics (68 atoms, 18 k-points, 1 k-point for the optics, 240 empty bands): 94 s on 16 vCPUs (Intel Xeon).", "Together these used 2.4 vCPU-hours."]}}